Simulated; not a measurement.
{"material": "Fm-3m Pd(100) on P6₃/mmc PtSn(10-10)", "family": "joints between two conductors", "design": {"substrate": "PtSn", "film": "Pd", "fit": 1}, "method": "One abrupt interface between two stoichiometric slabs in vacuum, at 0 K, with the film strained to the substrate. Indices are on the axes of each space group's standard setting. Each crystal was relaxed beforehand in r²SCAN+rVV10 in VASP. The learned potential PET-MAD ranked its faces and endings, and with D3 chose the arrangement, and but for magnetic metals and some other magnets set the film's thinning and inner displacements and each slab's far face, which DFT holds as they are. r²SCAN+rVV10 in our DFT code (PAW, 480 eV, dipole correction) relaxed up to 6 Å on each side of the interface, and the same atoms of each slab alone, for up to three pairs of endings. The values are those of the pair with the highest work of separation less the cost of its two cuts, which is the potential's less what the bare slabs gain in DFT.", "check_against_measurements": {"summary": "The works were compared with published values for 30 pairs. The 6 pairs of solid elements, whose values rest on estimated surface energies, were 0.27 J/m² off (root mean square), but the 24 of a metal on a carbide, nitride or boride, mostly measured as liquid drops and then raised by 28% (the median by which the solid metals' calculated surface energies exceed their liquids' measured surface tensions), were 1.3 J/m² too high on average, and their differences hardly beat predicting none (1.15 against 1.26 J/m²). The work functions of 41 faces, nearly all of elements, were 0.31 eV off, and 0.11 eV too low on average. Works between other compounds, and the distance, are unchecked. About a fifth of the library was added after this comparison: most of its magnets, ordered alloys and semimetals, every crystal of over 24 atoms, and those with Pr, Nd or a noble gas.", "properties": {"work of separation": {"bar": "missed, with an error in a change of 1.18 J/m², against a bar of 0.45 and 1.44 for predicting no change", "least_change_taken_as_resolved": "1.45 J/m²"}, "contact potential": {"bar": "missed, with an error in a change of 0.41 eV, against a bar of 0.30 and 0.82 for predicting no change", "least_change_taken_as_resolved": "0.45 eV"}}}, "warnings": ["Nothing tests how far the two crystals would react in time, or whether this interface could be grown. Other faces, endings or oxygen contents can give very different values."], "substrate": {"formula": "PtSn", "space_group": "P6_3/mmc", "lattice_lengths_A": [4.128, 4.128, 5.466], "face": "(10-10)", "cells_in_the_ending": 1, "outer_planes_before_relaxing": "Sn, Pt₂ at 1.2 Å, Sn at 2.4 Å", "on_the_relaxed_bare_face": "each element's outermost atom lies at a depth of 0.0 Å for Sn and 1.1 Å for Pt", "bare_work_function_eV": 4.53}, "film": {"formula": "Pd", "space_group": "Fm-3m", "lattice_lengths_A": [3.897, 3.897, 3.897], "face": "(100)", "cells_in_the_ending": 1, "outer_planes_before_relaxing": "Pd, Pd at 1.9 Å", "note": "The lattice lengths are the unstrained crystal's, and the bare levels the strained film's.", "bare_work_function_eV": 5.18}, "fit": "6 cells of Pd(100) on 2 of PtSn(10-10), with [011] along [0001], in 45.1 Å² and 68 atoms; the film is strained by −0.1% and −0.8% in the plane and +0.9% along its normal", "values": {"work_of_separation_J_per_m2": 3.0, "shortest_distance_across_A": 2.54, "contact_potential_eV": 0.65}, "standard_errors": {}, "definitions": {"work_of_separation_J_per_m2": "The energy to part the interface into two relaxed slabs, with the film still strained.", "shortest_distance_across_A": "The shortest distance between an atom of the substrate and one of the film.", "contact_potential_eV": "The film's work function less the substrate's, on the bare faces that join."}, "search": ["the learned potential PET-MAD, with D3's dispersion, relaxed 32 placings, and has a work of separation of 3.03 J/m² for this one", "PtSn ends, before relaxing and in one cell of its face, in Sn, Pt₂ at 1.2 Å, Sn at 2.4 Å"], "other_endings": [], "bonding": "shortest distance across 2.54 Å (Pd–Sn, the film's atom first); contacts within 1.17 times their covalent radii and 0.7 Å of both atoms' shortest: Pd–Sn 17.7 per nm² at 2.54–2.86 Å, Pd–Pt 13.3 per nm² at 2.90–2.99 Å", "structure": {"cell_A": [[0.0, 5.466, 0.0], [-8.256, 0.0, 0.0], [0.0, 0.0, 38.4]], "symbols": "Sn Pt Pt Sn Sn Pt Pt Sn Sn Pt Pt Sn Sn Pt Pt Sn Sn Pt Pt Sn Sn Pt Pt Sn Sn Pt Pt Sn Sn Pt Pt Sn Pd Pd Pd Pd Pd Pd Pd Pd Pd Pd Pd Pd Pd Pd Pd Pd Pd Pd Pd Pd Pd Pd Pd Pd Pd Pd Pd Pd Pd Pd Pd Pd Pd Pd Pd Pd", "substrate_atoms": 32, "positions_from_the_learned_potential_A": [[-4.13, 1.37, 7.11], [-2.07, 5.45, 8.17], [-2.07, 2.76, 8.17], [-0.0, 4.1, 9.31], [-2.06, 1.37, 10.5], [-4.13, 5.47, 11.68], [-4.13, 2.73, 11.68], [-2.06, 4.1, 12.86], [-4.13, 1.37, 14.05], [-2.11, 5.46, 15.23], [-2.11, 2.73, 15.23], [-0.0, 4.1, 16.25], [-2.21, 1.36, 17.61], [-4.14, 0.01, 18.99], [-4.14, 2.7, 19.0], [-1.87, 4.09, 19.72], [-0.0, 1.37, 7.11], [-6.2, 5.45, 8.17], [-6.2, 2.76, 8.17], [-4.13, 4.1, 9.31], [-6.19, 1.37, 10.5], [-0.0, 5.47, 11.68], [-0.0, 2.73, 11.68], [-6.19, 4.1, 12.86], [-8.26, 1.37, 14.05], [-6.15, 5.46, 15.23], [-6.15, 2.73, 15.23], [-4.13, 4.1, 16.58], [-6.06, 1.36, 17.61], [-0.01, 0.04, 18.49], [-0.01, 2.68, 18.49], [-6.4, 4.1, 19.72], [-1.39, 4.1, 31.29], [-2.77, 2.73, 29.35], [-1.39, 4.1, 27.41], [-2.75, 2.74, 25.47], [-1.37, 4.1, 23.46], [-2.81, 2.68, 21.6], [-6.9, 4.1, 31.29], [-0.02, 2.73, 29.35], [-6.9, 4.1, 27.41], [-0.02, 2.74, 25.45], [-6.92, 4.11, 23.47], [-0.02, 2.71, 21.37], [-4.14, 4.1, 31.29], [-5.52, 2.73, 29.35], [-4.14, 4.1, 27.41], [-5.54, 2.74, 25.47], [-4.14, 4.1, 23.56], [-5.47, 2.68, 21.6], [-1.39, 1.37, 31.29], [-2.77, 0.0, 29.35], [-1.39, 1.37, 27.41], [-2.75, 5.46, 25.47], [-1.36, 1.37, 23.48], [-2.81, 0.06, 21.59], [-6.9, 1.37, 31.29], [-0.02, 0.0, 29.35], [-6.9, 1.37, 27.41], [-0.02, 0.0, 25.45], [-6.93, 1.37, 23.48], [-0.01, 0.03, 21.37], [-4.14, 1.37, 31.29], [-5.52, 0.0, 29.35], [-4.14, 1.37, 27.41], [-5.54, 5.46, 25.47], [-4.14, 1.37, 23.59], [-5.47, 0.06, 21.59]], "relaxed_positions_A": [[-4.13, 1.37, 7.11], [-2.07, 5.45, 8.17], [-2.07, 2.76, 8.17], [-0.0, 4.1, 9.31], [-2.06, 1.37, 10.5], [-4.13, 5.47, 11.68], [-4.13, 2.73, 11.68], [-2.06, 4.1, 12.86], [-4.13, 1.37, 14.05], [-2.11, 5.47, 15.24], [-2.11, 2.73, 15.24], [-0.0, 4.1, 16.27], [-2.19, 1.37, 17.63], [-4.13, 0.01, 18.96], [-4.13, 2.72, 18.96], [-1.88, 4.1, 19.74], [-0.0, 1.37, 7.11], [-6.2, 5.45, 8.17], [-6.2, 2.76, 8.17], [-4.13, 4.1, 9.31], [-6.19, 1.37, 10.5], [-0.0, 5.47, 11.68], [-0.0, 2.73, 11.68], [-6.19, 4.1, 12.86], [-8.26, 1.37, 14.05], [-6.15, 5.47, 15.24], [-6.15, 2.73, 15.24], [-4.13, 4.1, 16.58], [-6.07, 1.37, 17.63], [-0.01, 0.04, 18.51], [-0.01, 2.69, 18.51], [-6.39, 4.1, 19.74], [-1.39, 4.1, 31.36], [-2.76, 2.73, 29.43], [-1.39, 4.1, 27.48], [-2.74, 2.74, 25.53], [-1.36, 4.1, 23.52], [-2.81, 2.68, 21.64], [-6.89, 4.1, 31.36], [-0.01, 2.73, 29.43], [-6.89, 4.1, 27.48], [-0.01, 2.74, 25.52], [-6.92, 4.1, 23.52], [-0.01, 2.71, 21.4], [-4.14, 4.1, 31.36], [-5.52, 2.73, 29.43], [-4.14, 4.1, 27.48], [-5.54, 2.74, 25.53], [-4.14, 4.1, 23.61], [-5.47, 2.68, 21.64], [-1.39, 1.37, 31.36], [-2.76, -0.0, 29.43], [-1.39, 1.37, 27.48], [-2.74, 5.46, 25.53], [-1.35, 1.37, 23.53], [-2.81, 0.06, 21.63], [-6.89, 1.37, 31.36], [-0.01, -0.0, 29.43], [-6.89, 1.37, 27.48], [-0.01, -0.0, 25.52], [-6.93, 1.37, 23.53], [-0.01, 0.02, 21.4], [-4.14, 1.37, 31.36], [-5.52, -0.0, 29.43], [-4.14, 1.37, 27.48], [-5.54, 5.46, 25.53], [-4.14, 1.37, 23.64], [-5.47, 0.06, 21.64]], "largest_force_eV_per_A": 0.012}, "run_times": ["structure search with the learned potential PET-MAD and D3 (68 atoms): 107 s on 16 vCPUs (Intel Xeon).", "r²SCAN+rVV10 relaxation of a slab in our DFT code, 3 runs (32 to 68 atoms): 23 to 186 s each on 16 vCPUs (AMD EPYC, Intel Xeon).", "r²SCAN+rVV10 single point of a slab in our DFT code, 3 runs (32 to 68 atoms): 37 to 171 s each on 16 vCPUs (Intel Xeon)."]}